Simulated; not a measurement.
{"formula": "ScZr5Ir6", "space_group": "C2/m", "property": "Bader charges", "method": {"name": "r²SCAN, with Bader's analysis of the density", "program": "our DFT code", "known_error": "In our tests on over 100 crystals, our DFT code's and VASP's mean charges of an element differed by 0.01 e in the median, and by about 0.3 e at most, in perchlorates, where our DFT code's match a calculation with all the electrons."}, "notes": ["Sites are numbered by element in the order of the structure's list, and are given only where an element's atoms differ by 0.05 e or more.", "A Bader charge is not an oxidation state: in a salt it's usually smaller, and in an alloy it also counts how the atoms share the space.", "Our own script averages the atoms' charges, and gives any maximum of the density on a bond between two like atoms of a non-metal or metalloid to those atoms.", "Electrons between the atoms, as in an electride, count as an atom's unless the density has a maximum there.", "The values leave out spin–orbit coupling."], "structure": {"cell": {"a": 14.916, "b": 6.189, "c": 4.771, "beta": 106.57}, "sites": [["Sc", "2a", 0, 0, 0], ["Zr", "2b", 0, 0.5, 0], ["Zr", "4i", 0.1682, 0, 0.6403], ["Zr", "4i", 0.3291, 0, 0.3558], ["Ir", "4h", 0, 0.2514, 0.5], ["Ir", "8j", 0.1581, 0.2501, 0.1131]], "relaxed_in": "r²SCAN", "starting_structure": "a calculated one from the Alexandria database"}, "values": {"mean_charges_e": {"Sc": 1.63, "Zr": 1.7, "Ir": -1.69}, "charges_of_unlike_sites_e": {"Zr1": 1.76, "Zr2": 1.68, "Zr3": 1.69, "Ir1": -1.62, "Ir2": -1.72}, "mean_basin_volumes_Å3": {"Sc": 9.4, "Zr": 12.6, "Ir": 23.1}}, "ground_state": {"method": "r²SCAN", "program": "our DFT code", "energy_above_hull_meV_per_atom": 75, "magnetic_order": "none"}, "run_times": {"this_property": ["Our DFT code, r²SCAN single point with Bader charges (12 atoms, 480 k-points): 23 s on 16 vCPUs (AMD EPYC)."]}}